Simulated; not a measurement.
{"formula": "Ba7PdAu4", "space_group": "Cm", "property": "plasma frequency and Fermi velocity", "method": {"name": "r²SCAN", "program": "The DFT code and BoltzTraP2 26.3.1", "known_error": "In our tests on 28 metals, its plasma frequencies missed the measured ones by 13% in the median and were mostly too high, most of all in the magnets Fe and FeSn, at 1.7 and 2.6 times the measured."}, "notes": ["BoltzTraP2 interpolated the bands from 2593 irreducible k-points. The sums over the Fermi surface are at 300 K, without spin–orbit coupling. The plasma frequency is Drude's, unscreened. All electrons are taken to have one mean free path λ, which isn't calculated. Correlations that make electrons heavier are left out."], "values": {"plasma_frequency_eV": 1.92, "rms_fermi_velocity_1e5_m_per_s": 2.97, "resistivity_times_mean_free_path_1e-16_ohm_m2": 42.4, "lowest_plasma_frequency_eV": 1.65, "highest_plasma_frequency_eV": 2.25, "resistivity_times_mean_free_path_along_best_axis_1e-16_ohm_m2": 32.8, "resistivity_times_mean_free_path_along_worst_axis_1e-16_ohm_m2": 53.2}, "structure": {"cell": {"a": 15.409, "b": 4.59, "c": 13.966, "beta": 104.7}, "sites": [["Ba", "2a", 0, 0, 0], ["Ba", "2a", 0.0753, 0, 0.5601], ["Ba", "2a", 0.2932, 0, 0.4166], ["Ba", "2a", 0.3832, 0, 0.7293], ["Ba", "2a", 0.5404, 0, 0.2754], ["Ba", "2a", 0.6918, 0, 0.8269], ["Ba", "2a", 0.7691, 0, 0.1355], ["Pd", "2a", 0.1518, 0, 0.2046], ["Au", "2a", 0.0377, 0, 0.7796], ["Au", "2a", 0.3369, 0, 0.9653], ["Au", "2a", 0.7367, 0, 0.5892], ["Au", "2a", 0.9183, 0, 0.3505]], "relaxed_in": "r²SCAN", "starting_structure": "a calculated one from the Alexandria database"}, "ground_state": {"method": "r²SCAN", "program": "dft", "energy_above_hull_meV_per_atom": 19, "magnetic_order": "none"}, "notes_on_the_results": {"notes": ["The plasma frequency is 2.25 eV at 4° from the normal to the ab plane, 1.81 along b and 1.65 at 4° from a, with a root mean square of 1.92. On their own k-mesh, these sums have 0.64 states per eV and atom at the Fermi level.", "The resistivity times λ is 32.8 × 10⁻¹⁶ Ω m² at 5° from the normal to the ab plane, 46.6 along b and 53.2 at 5° from a, with a harmonic mean of 42.4."]}, "run_times": {"this_property": ["r²SCAN single point with band energies, 11 runs (12 atoms, 120 k-points): from 24 s (bands at 50 k-points) to 2.5 min (bands at 946 k-points) on 16 vCPUs (AMD EPYC), summing to 15 min.", "BoltzTraP2, band interpolation and Boltzmann transport, 5 runs (12 atoms, 7 bands): from 2 s (50 irreducible k-points) to 29 s (2,593 irreducible k-points) on 4 vCPUs (Intel Xeon), summing to 40 s.", "Together these used 4.0 vCPU-hours."]}}